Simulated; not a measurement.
{"formula": "TiMo3N4", "space_group": "Pm-3m", "property": "magnetic ground state among collinear orders", "method": {"name": "r²SCAN", "program": "dft", "known_error": "On metals with no moment on V to Ni or in an f shell in our tests, it told rightly whether a magnet has a net moment or is an antiferromagnet in 4 of 7, gave moments to 7 of 18 that have no magnetic order, and made weak magnets' moments several times too large. Its competing phases and elements may have used one too. Put on one zero, their energies agreed within 0.13 meV per atom in nine of ten, but about one magnetic run in fifty ended in another state."}, "notes": ["The moments are spins alone, and a site's is that within a sphere whose radius is about 0.4 of its atom's shortest bond.", "A label such as N2 counts that element's sites, in the structure's order.", "The polarisation is averaged over about 0.1 eV."], "caution": "Some of these results are doubtful; see the notes after them.", "values": {"magnetic_order": "ferrimagnetic", "kind_of_order_is_decided_in_this_method": true, "net_moment_μB_per_formula_unit": 0.51, "magnetisation_T": 0.074, "site_moments_μB": {"Ti": -0.04, "Mo": [0.6, -0.87], "N2": [0.06, 0.0]}, "spin_polarisation_at_fermi_level_percent": 3, "list_of_orders": [{"order": "the ground state's order (spins opposed in 2/3 of the Mo–Mo pairs at 3.04 Å and none at 4.30 Å)", "energy_meV_per_magnetic_atom": -28}, {"order": "spins opposed in 2/3 of the Mo–Mo pairs at 3.04 Å and 1/3 at 4.30 Å (0.3 to 0.6 μB on Mo)", "energy_meV_per_magnetic_atom": -14.5}, {"order": "spins opposed in 1/3 of the Mo–Mo pairs at 4.30 Å (0.2 μB on only 1/3 of the Mo)", "energy_meV_per_magnetic_atom": -0.6}, {"order": "no moments", "energy_meV_per_magnetic_atom": 0}]}, "structure": {"cell": {"a": 4.32}, "sites": [["Ti", "1a", 0, 0, 0], ["Mo", "3c", 0, 0.5, 0.5], ["N", "1b", 0.5, 0.5, 0.5], ["N", "3d", 0.5, 0, 0]], "relaxed_in": "r²SCAN", "starting_structure": "an ordered model of a disordered alloy, made by putting other elements into a structure from the Materials Project or the Crystallography Open Database and relaxing it with the learned potential PET-OMat"}, "ground_state": {"method": "r²SCAN", "program": "dft", "energy_above_hull_meV_per_atom": 311}, "notes_on_the_results": {"notes": ["By their coarse meshes of k-points, the list's energies can be several meV off.", "Spins are opposed in 2/3 of the Mo–Mo pairs at 3.05 Å and in none at 4.32 Å. The pairs that N bridges at over 140° are Mo–N–Mo at 4.32 Å (180°), all parallel. Only some starts reach its moments, and DFT often gives such a metal moments that the real one lacks, so this one's may not be real.", "This is the lowest state found from eight collinear starts. The list's distances and energies, per Mo, are from rougher runs with fewer k-points, on the structure relaxed from parallel spins. With the two compared states relaxed and with the full k-points, this state lies 34 meV per Mo below the state without moments."]}}